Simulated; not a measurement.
{"material": "amorphous C₅₃Si₃₈H₉ at 2.538 g/cm³", "nominal_atomic_percent": {"C": 53.0, "H": 9.0, "Si": 38.0}, "how_its_cells_were_made": "Learned potentials (NEPs) cooled 6 melts of about 109 atoms (starting temperature 3800 to 4000 K) at 8.8 to 530 K/ps, at the stated density. Of several coolings of each, the amorphous one of lowest energy was annealed by the learned potential PET-MAD. The amorphous ones were 6 from the NEP fitted to PBEsol. VASP, in r²SCAN+rVV10 without spin, then relaxed each glass's atoms at 0 K. Springs hindered gas molecules from forming while it was hot. The density is an input. So fast a quench leaves far more dangling bonds than a real film has, and the composition may really crystallise or unmix.", "cell": "Number 1 of 6. One cell's values scatter about the glass's.", "atoms_in_the_cell": {"C": 57, "H": 10, "Si": 41}, "structure": {"method": "A learned potential's quench, last relaxed in r²SCAN+rVV10 by our DFT code.", "cubic_cell_side_angstrom": 10.65, "positions_angstrom": {"C": [[2.38, 9.56, 10.53], [9.26, 4.8, 10.19], [5.7, 0.1, 8.9], [8.95, 6.92, 5.01], [6.74, 1.2, 3.53], [4.82, 5.05, 9.56], [6.54, 5.51, 5.66], [2.39, 6.66, 8.48], [2.36, 1.65, 6.56], [5.07, 2.75, 7.48], [2.74, 2.68, 9.65], [4.71, 7.81, 0.9], [5.05, 2.95, 1.46], [2.56, 7.99, 2.62], [10.17, 7.23, 7.15], [7.06, 2.29, 10.32], [0.22, 4.97, 3.17], [6.52, 8.3, 6.91], [7.45, 9.87, 1.1], [8.12, 2.27, 7.79], [10.22, 1.96, 9.65], [10.64, 10.17, 0.7], [7.34, 7.15, 2.48], [9.0, 6.75, 7.69], [5.12, 5.69, 6.3], [1.56, 3.82, 4.94], [0.49, 7.98, 10.12], [1.25, 7.51, 3.0], [4.33, 0.13, 8.66], [8.38, 10.17, 9.12], [9.68, 7.71, 10.51], [10.63, 7.86, 2.65], [3.73, 10.58, 2.72], [0.88, 0.18, 3.52], [0.23, 4.77, 10.49], [1.0, 9.27, 0.02], [1.19, 2.4, 1.78], [9.01, 9.56, 3.7], [6.56, 3.03, 0.95], [6.94, 1.33, 5.1], [4.63, 5.7, 3.3], [4.48, 2.65, 4.31], [3.74, 7.92, 5.33], [3.79, 7.51, 8.51], [2.11, 5.25, 5.34], [0.8, 4.05, 7.73], [2.68, 5.32, 0.92], [10.08, 1.76, 5.64], [6.87, 7.49, 9.83], [10.25, 7.45, 5.64], [1.8, 9.38, 7.63], [10.17, 0.42, 6.46], [1.33, 9.97, 4.69], [0.22, 3.83, 4.13], [6.99, 4.03, 5.25], [6.99, 4.09, 3.67], [9.15, 1.64, 2.25]], "H": [[9.67, 7.25, 0.85], [2.64, 1.82, 10.33], [9.85, 5.21, 2.84], [9.01, 5.82, 4.88], [8.78, 4.8, 0.54], [10.54, 4.65, 7.65], [10.03, 4.01, 4.84], [6.75, 4.09, 0.75], [6.96, 0.35, 5.58], [6.55, 9.08, 6.14]], "Si": [[10.19, 9.44, 5.23], [10.5, 1.45, 0.83], [0.96, 7.89, 8.16], [10.51, 9.68, 2.51], [5.08, 3.91, 3.11], [9.03, 9.43, 0.04], [8.0, 0.11, 2.72], [2.26, 5.18, 7.31], [1.11, 4.34, 1.56], [6.59, 8.08, 1.09], [3.8, 6.06, 4.94], [0.86, 6.38, 4.45], [4.96, 1.34, 2.93], [6.42, 2.03, 8.51], [5.03, 6.89, 9.86], [8.82, 7.72, 3.35], [10.49, 1.94, 3.62], [1.54, 6.19, 10.21], [7.67, 6.83, 6.36], [8.67, 3.04, 9.5], [1.44, 0.03, 6.47], [4.62, 4.58, 7.77], [5.7, 2.64, 5.68], [3.69, 6.59, 1.97], [8.26, 2.51, 5.91], [0.92, 3.29, 9.41], [7.57, 2.67, 2.55], [2.76, 2.38, 4.76], [8.61, 6.57, 9.51], [6.94, 9.01, 8.6], [2.21, 1.2, 2.82], [3.0, 9.09, 4.13], [3.85, 3.92, 0.08], [0.88, 2.81, 6.38], [3.15, 9.32, 8.85], [7.09, 0.37, 10.28], [4.75, 7.54, 6.81], [6.51, 5.96, 3.58], [3.52, 1.83, 8.05], [3.4, 9.2, 1.38], [9.35, 0.84, 8.2]]}}, "density": {"method": "It's an input.", "g_per_cm3": 2.54}, "pressure": {"method": "The static pressure at that density, in r²SCAN+rVV10 by our DFT code.", "known_error": "It was within 1.5 GPa of VASP's in 19 films. It depends on the quench, and isn't a prediction of a deposited film's stress.", "gpa": -7.1}, "thermal_conductivity": {"method": "Calculated by the harmonic theory of Allen and Feldman, in r²SCAN+rVV10 without spin, by our plane-wave PAW DFT code. That relaxed the cell's atoms again at its volume, to 0.003 eV/Å, and found its force constants by perturbation theory, at 500 eV and the k-point (¼, ¼, ¼). They were interpolated to 4×4×4 wavevectors. The long-ranged forces of the Born charges are left out in this cell, where the filled and empty levels at that k-point, which may be a defect's, lie within 0.5 eV, and the levels there are smeared by 0.05 eV. A mode's diffusivity sums its couplings to the others by the heat flux, and we gave that sum's delta function a Gaussian's standard deviation of 1.8 meV, which is four spacings of the lower half of the modes. The modes have Bose–Einstein statistics, and the structure is frozen at every temperature. Anharmonicity, the long free paths of sound waves, any electrons' heat and a film's interfaces are left out.", "known_error": "It failed its check, and can read far too low. For 17 films of silicon nitride, silicon and carbon at room temperature, it gave a median 0.7 of the measured value, and 0.4 to 1.0 for eight in ten. It told them apart no better than one constant does. Hydrogenated silicon came out at a third of the measured value, and a bulk diamond-like carbon at under a tenth. Three carbon films read 0.8 to 1.5 at room temperature, and 0.4 to 0.9 at 100 K.", "cautions": ["Some of these results are doubtful; see the notes after them."], "at_300_k_w_per_m_k": 1.22, "along_x_y_and_z_at_300_k_w_per_m_k": [1.2, 1.16, 1.29], "by_temperature_w_per_m_k": {"100 K": 0.508, "150 K": 0.79, "200 K": 0.989, "250 K": 1.12, "300 K": 1.22, "400 K": 1.33, "500 K": 1.39, "600 K": 1.43}, "notes_on_the_results": {"cautions": ["In this cell, halving or doubling the Gaussian changes the value at 300 K by 14%.", "In this cell, halving or doubling the Gaussian changes the value at 100 K by 29%."]}}, "run_times": ["r²SCAN+rVV10 relaxation, perturbation theory and Allen–Feldman sums in our DFT code (108 atoms): 529 s on 16 vCPUs (AMD EPYC)."]}